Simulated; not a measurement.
{"formula": "Tl3Pb2Br8", "space_group": "C2/m", "property": "relaxed structure and formation energy", "method": {"name": "r²SCAN+rVV10", "program": "dft", "known_error": "On compounds with a large volume per atom in our tests, it missed measured formation enthalpies by 0.06 eV per atom and volumes by 1.7% on average. Its competing phases and elements may have used any of our builds. Put on one zero, their energies agreed within 0.13 meV per atom in nine of ten, but about one magnetic run in fifty ended in another state."}, "notes": ["A learned potential took the relaxation's first steps, and DFT finished it. No distortion of lower symmetry was looked for, except any that an order of spins or orbitals brings, so the crystal may be unstable against one.", "The values with spin–orbit coupling rest on a further run, with no atom moved and the spins started along c. All the others leave it out. In our tests on four compounds of Pb, formation energies lay 0.12 eV per atom below measured enthalpies on average without the coupling, and 0.03 below with it.", "The hull is built from a list of measured and predicted phases of these elements, in the same method. Most of those were relaxed by a learned potential and then loosely by DFT, which in a few left the potential's cell as it was.", "Without spin–orbit coupling, which lowers free atoms of Tl, Pb, Bi and Po, the cohesive energy is too high.", "The states at the Fermi level are averaged over about 0.1 eV.", "A label such as Tl1 counts that element's sites, in the structure's order.", "The formation energy is relative to hcp Tl, fcc Pb and solid Br₂.", "Our list of phases has no other structure of this formula, so none was compared.", "Without a U, r²SCAN+rVV10 can turn an insulating oxide or halide with moments into a metal.", "r²SCAN+rVV10 can give a metal moments that are too large, or that the real one lacks, and can choose the wrong order."], "caution": "Some of these results are doubtful; see the notes after them.", "values": {"formation_energy_eV_per_atom": -0.844, "energy_above_hull_meV_per_atom": 121, "cohesive_energy_eV_per_atom": 2.78, "band_gap_eV": 0.0, "states_at_fermi_level_per_eV_per_atom": 0.53, "unenhanced_sommerfeld_coefficient_mJ_per_K2_per_mol_of_atoms": 1.25, "density_g_per_cm3": 5.99, "volume_Å3_per_atom": 35.57, "magnetic_order": "ferromagnetic", "kind_of_order_is_decided_in_this_method": false, "net_moment_μB_per_formula_unit": 0.98, "formation_energy_with_spin_orbit_eV_per_atom": -0.766, "band_gap_with_spin_orbit_eV": 0.0, "states_at_fermi_level_with_spin_orbit_per_eV_per_atom": 0.56, "dimensions_of_bonding": 3, "is_polar": false, "nearest_neighbours_Å": {"Pb–Br": 2.97, "Tl–Br": 3.1}, "neighbours": {"Tl1": "6 Br at 3.21 Å [TlBr₆ octahedron, angles 83 to 97°]", "Tl2": "6 Br (2 at 3.10, 2 at 3.18 and 2 at 3.22 Å) [TlBr₆ octahedron, angles 83 to 97°]", "Pb": "6 Br at 2.97 to 3.09 Å [PbBr₆ octahedron, angles 87 to 98°]", "Br1": "1 Pb at 3.05 Å and 3 Tl (2 at 3.18 and 1 at 3.21 Å)", "Br2": "1 Pb at 2.97 Å and 2 Tl at 3.10 Å", "Br3": "2 Pb at 3.00 and 3.09 Å and 2 Tl at 3.21 and 3.22 Å"}, "lowest_mixture_of_other_formulas": [{"formula": "TlPb2Br5", "space_group": "P2_1/c", "share_of_atoms": 0.615, "formation_energy_eV_per_atom": -1.051, "structure_is_from": "the Materials Project"}, {"formula": "Tl2Br3", "space_group": "C2/c", "share_of_atoms": 0.385, "formation_energy_eV_per_atom": -0.826, "structure_is_from": "the Materials Project"}], "energy_above_that_mixture_meV_per_atom": 121}, "structure": {"cell": {"a": 15.701, "b": 8.837, "c": 7.111, "beta": 110.4}, "sites": [["Tl", "2a", 0, 0, 0], ["Tl", "4h", 0, 0.2634, 0.5], ["Pb", "4i", 0.2503, 0, 0.4815], ["Br", "4i", 0.1311, 0, 0.7407], ["Br", "4i", 0.3671, 0, 0.23], ["Br", "8j", 0.1332, 0.2649, 0.2437]], "relaxed_in": "r²SCAN+rVV10", "before_relaxation": {"source": "a calculated one from the Alexandria database", "space_group": "C2/m", "cell": {"a": 15.85, "b": 9.097, "c": 8.138, "beta": 108.78}, "sites": [["Tl", "2a", 0, 0, 0], ["Tl", "4h", 0, 0.2602, 0.5], ["Pb", "4i", 0.2507, 0, 0.5141], ["Br", "4i", 0.1152, 0, 0.7224], ["Br", "4i", 0.3639, 0, 0.2845], ["Br", "8j", 0.1378, 0.2358, 0.2789]]}}, "notes_on_the_results": {"notes": ["The crystal's relaxation moved far from the starting structure.", "Through its 6 Br, Tl1 shares edges with 4 Tl and 2 Pb, and corners with 6 Pb. Through its 6 Br, Tl2 shares edges with 4 Tl and 4 Pb. Through its 6 Br, Pb shares edges with 5 Tl and 2 Pb, and corners with 3 Tl.", "The magnetic order is undecided, since the lowest states are too close to rank with confidence."]}, "run_times": {"relaxation_and_ground_state": ["The learned potential PET-MAD, first guess at the structure, which DFT may not use (13 atoms): 25 s on 4 vCPUs (Intel Xeon).", "r²SCAN+rVV10 single point, 2 runs (13 atoms): 27 s (48 k-points, light settings) and 35 s (24 k-points, spin-polarised) on 4 vCPUs (Intel Xeon).", "r²SCAN+rVV10 single point, 9 runs (spin-polarised, light settings): from 4 s to 33 s (both of those: 13 atoms, 48 k-points) on 16 vCPUs, summing to 1.8 min.", "r²SCAN+rVV10 relaxation, 6 runs (13 atoms): from 8 s (224 k-points, 2 steps) to 92 s (80 k-points, spin-polarised, 10 steps) on 16 vCPUs, summing to 3.5 min.", "r²SCAN+rVV10 single point with band energies, 2 runs (13 atoms, 224 k-points, spin-polarised): 14 s (bands at 29 k-points) and 23 s (bands at 139 k-points) on 16 vCPUs (AMD EPYC).", "r²SCAN+rVV10 single point with density of states (13 atoms, 48 k-points, 384-point k-mesh for the density of states, spin-polarised): 27 s on 16 vCPUs (Intel Xeon).", "r²SCAN+rVV10+SOC single point with density of states (13 atoms, 48 k-points, 384-point k-mesh for the density of states): 39 s on 16 vCPUs (AMD EPYC).", "Together these used 2.0 vCPU-hours."]}}